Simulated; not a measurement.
{"property": "core-level binding energies and their shifts (XPS)", "surface": "bare GaAs(110)", "species": "SF6 (sulfur hexafluoride), after a reaction on the surface. It is split into F3S (with no bond to the surface) and 3 × F (bonded to the surface's Ga). Within the adsorbate 3 S–F bonds opened. Within the slab 1 As–Ga bond opened and 1 As–As bond formed.", "structure_from": "r²SCAN+rVV10 in our DFT code relaxed it, after a search with a learned potential. That search was for the whole adsorbate and met this product on the way, so other products may lie lower, and the barrier to it wasn't calculated. In that functional it lies at -2.50 eV from the clean slab and the free adsorbate.", "series": ["Core levels of the products of the adsorption of fluorinating gases on bare GaAs(110), changing the gas", "Core levels of the products of the adsorption of the compounds MF6 on bare GaAs(110), changing the central atom M", "Core levels of the products of the adsorption of SF6 on the bare (110) faces of zinc-blende semiconductors, changing the compound"], "slab": "The slab was cut from the bulk crystal, with 5 atomic layers and a bare, relaxed back. The lowest 2 are held. Here its cell has 30 Ga, 30 As, S and 6 F in all, on 1.35 nm², which makes 0.74 of the added species per nm².", "definition": "A binding energy is the energy that takes one electron out of that atom's core shell, with the other electrons relaxed and the nuclei held, as in the main line of an X-ray photoelectron spectrum (XPS). It counts from the clean face's vacuum level, with the substrate's own lines held where they are on the clean face, as spectra are aligned in practice. A measured spectrum counts from the sample's Fermi level, and so lies several eV lower, so it's the distances between the lines here, the substrate's included, that compare with one. A shift is this line less the other, so that a positive one is a higher binding energy. Its initial-state part is the change in the depth of the shell's Kohn–Sham level without a hole, and its final-state part is the rest, which is negative where the hole is better screened. Satellites, multiplets and vibrations are left out.", "method": "Plane-wave PAW DFT in VASP 6.6.1, in r²SCAN, HSE06 and PBEsol, all on that one structure, with a cutoff of 450 eV, real-space projectors, Gaussian smearing of 0.05 eV, a shifted 2×2 mesh, and the Coulomb kernel cut off across the vacuum. The PAW files are Ga_d, As_GW, S_GW and F. Each energy is the difference of two self-consistent total energies, with and without the hole (ΔSCF). The hole is spherical and has no spin, and the rest of the core is frozen. The runs have no spin. The electron leaves the slab. Our own classical correction turns the thin slab, with a hole in every cell, into a thick solid with one hole. It treats the hole as a charge in a layered dielectric (after Komsa and Pasquarello, Phys. Rev. Lett. 110, 095505, 2013), whose permittivity is the slab's own answer to a field in r²SCAN. With a hole the bands' fillings are held, with few or no empty bands, so VASP's warnings of too few bands and of their order are expected. The energy is minimised until a step gains under 3 meV, or for at most 16 steps (twice, if those still gain over 30), in PBEsol from the ground state's orbitals, and then in each other functional from the last one's. That aims at the state which grows out of the ground state, though where the hole pulls an empty level down, electrons can drift into it. HSE06 took one point of that mesh, plus r²SCAN's change from there to the whole mesh. Charges are Bader's, from critic2, and count the hole's own. They're only a rough guide to a shift, since a hole makes its atom's basin swell, and the border between two atoms of one element moves easily. So a species' gain of Bader electrons overstates what the hole draws from the slab, most of all where its atom is bonded to the surface. A bond here is a distance within about 0.4 Å of the sum of two covalent radii.", "scale": "The calculation gives only differences, so each functional is made to match one measured line of each element, which no shift depends on: F 1s at 694.31 eV in HF gas (as given by Beach, 1985); S 2p3/2 at 170.2 eV in H2S gas (as given by Jolly, 1980); Ga 2p3/2 at 1116.4 eV from the Fermi level in gallium (as given by the X-Ray Data Booklet), with HSE06 made to match r²SCAN on GaMe3 gas instead; As 3d5/2 at 41.7 eV from the Fermi level in arsenic (as given by the X-Ray Data Booklet), with HSE06 made to match r²SCAN on AsH3 gas instead. ", "known_errors": "Our lab check was on bare and ended faces of Si, Ge, diamond and SiC, small organic molecules on Si and Ge, and bare III–V faces. r²SCAN missed 31 measured shifts between two lines of one element in one sample by 0.12 eV on average, or 25% of their mean size (HSE06 by 0.12 eV and PBEsol by 0.14 eV), and by 0.6 at most, and had the right sign in 24 of the 25 of 0.2 eV or more. It missed 6 distances between lines of unlike elements by 0.17 eV on average, or 0.06% (HSE06 by 0.16 eV and PBEsol by 0.24 eV), and by 0.3 at most. In a change of those from one species or surface to another it missed by 0.23 eV, or 25% of the changes' mean size. That met our own marks. It had no case like this one, with such a species on this sort of substrate, so these values' errors may be larger. The scale of Ga and As is set in a metallic crystal, and carries over to other materials less well. On such scales r²SCAN's binding energies of gases were off from measurements by -0.1 to +0.1 eV for Sn, -1.2 to -0.3 eV for Ti, -1.1 to -0.3 eV for Cr, +0.3 to +0.4 eV for Fe and +0.2 to +0.9 eV for Co (at most 0.3%), and no other element was tested. A distance between such a line and another element's has that error too, and shifts between like compounds should be surer. On the molecules by which we chose the PAW files, r²SCAN's shifts differed on average from those of all-electron PySCF, whose whole core relaxes, by 0.03 eV for F (3%; 8 molecules; 0.01 eV in the final-state part alone), 0.29 eV for S (6%; 6 molecules; 0.05 eV in the final-state part alone), 0.04 eV for Ga (2%; 4 molecules; 0.29 eV in the final-state part alone) and 0.07 eV for As (3%; 3 molecules; 0.03 eV in the final-state part alone). In tests on a few insulators and semiconductors, a line moved by 0.03 eV on average and 0.16 at most with the holes twice as far apart, at the same coverage (21 holes, in PBEsol); by 0.03 eV on average and 0.10 at most with a thicker slab (9 holes, in PBEsol); by 0.01 eV on average and 0.08 at most with a finer k-mesh (15 holes, in PBEsol); by 0.03 eV on average and 0.13 at most with a cutoff of 600 eV and exact projectors (9 holes, in r²SCAN). Between our thin slabs of one compound, the distance of the substrate's own lines from each other varies by up to about 0.4 eV (0.7 in SrTiO₃). No shift of a surface species from a free molecule was checked against measurements, and such a one also has the error of the face's vacuum level. The lines are for this coverage, and include the field of the species in the other cells. In three PBEsol tests outside metals, a quarter of the coverage moved a line by 0.14 to 0.37 eV, or 14 to 27% of the species' change to the vacuum level. A line also depends on its structure: bonds 0.02 Å shorter moved one molecule's Hf 4f by 0.22 eV.", "substrate": {"about": "Its own lines are of a hole on one atom near the clean slab's middle, which is only 4 Å under its outermost atoms, moved by their initial-state shifts to the mean of that element's atoms there.", "binding_energy_eV": {"Ga 2p3/2": {"r²SCAN": 1121.82, "HSE06": 1121.84, "PBEsol": 1121.66}, "As 3d5/2": {"r²SCAN": 45.7, "HSE06": 45.74, "PBEsol": 45.76}}, "electronic_permittivity_in_the_slab's_middle_in_r²SCAN": 12.4, "change_of_the_vacuum_level_from_the_clean_face's_in_r²SCAN_eV": -0.04}, "lines": [{"line": "F 1s", "atom": "F1", "which_is": "F, bonded to 2 Ga of the surface", "atoms_like_it_with_itself": 1, "bond_lengths_ang": {"surface Ga": [1.97, 2.15]}, "height_over_the_clean_face's_outermost_heavy_atom_ang": -0.9, "binding_energy_eV": {"r²SCAN": 689.62, "HSE06": 689.51, "PBEsol": 689.47}, "shifts": [{"from": "free SF6's F bonded to S", "eV": {"r²SCAN": -5.26, "HSE06": -5.38, "PBEsol": -5.32}, "initial-state_part_in_r²SCAN_eV": -1.8, "final-state_part_in_r²SCAN_eV": -3.46}], "in_r²SCAN": {"bader_charge_without_and_with_the_hole_e": [-0.8, -0.07], "species'_gain_of_bader_electrons_with_the_hole": 0.25, "correction_for_the_hole's_images_already_included_eV": 2.06}}, {"line": "S 2p3/2", "atom": "S2", "which_is": "S in F3S (which has no bond to the surface), bonded to 3 F", "atoms_like_it_with_itself": 1, "bond_lengths_ang": {"F": [1.53, 1.57, 1.57]}, "height_over_the_clean_face's_outermost_heavy_atom_ang": 1.4, "doubt": "Its energy was slow to settle, probably as electrons drifted into a level that the hole pulls down. So every functional's value may include some or all of that transfer, and a measured line may be split, or lie higher. The hole draws much of an electron from the slab, although its species has no bond to the surface. That state may be weak in a spectrum, whose main line would then lie higher. The functionals differ by over 1 eV, which is far more than usual.", "binding_energy_eV": {"r²SCAN": 174.58, "HSE06": 175.29, "PBEsol": 174.06}, "shifts": [{"from": "free SF6's S bonded to 6 F", "eV": {"r²SCAN": -5.5, "HSE06": -5.1, "PBEsol": -5.51}, "initial-state_part_in_r²SCAN_eV": -2.23, "final-state_part_in_r²SCAN_eV": -3.27}], "in_r²SCAN": {"bader_charge_without_and_with_the_hole_e": [2.65, 2.04], "species'_gain_of_bader_electrons_with_the_hole": 0.75, "correction_for_the_hole's_images_already_included_eV": 2.06}}, {"line": "F 1s", "atom": "F3", "which_is": "F, bonded to Ga of the surface", "atoms_like_it_with_itself": 2, "bond_lengths_ang": {"surface Ga": [1.89]}, "height_over_the_clean_face's_outermost_heavy_atom_ang": 1.2, "binding_energy_eV": {"r²SCAN": 689.46, "HSE06": 689.35, "PBEsol": 689.43}, "shifts": [{"from": "free SF6's F bonded to S", "eV": {"r²SCAN": -5.42, "HSE06": -5.54, "PBEsol": -5.36}, "initial-state_part_in_r²SCAN_eV": -2.24, "final-state_part_in_r²SCAN_eV": -3.18}], "in_r²SCAN": {"bader_charge_without_and_with_the_hole_e": [-0.71, -0.03], "species'_gain_of_bader_electrons_with_the_hole": 0.23, "range_of_the_like_atoms'_initial-state_shifts_from_this_one_eV": [0.0, 0.06], "correction_for_the_hole's_images_already_included_eV": 2.31}}, {"line": "F 1s", "atom": "F4", "which_is": "F in F3S (which has no bond to the surface), bonded to S", "atoms_like_it_with_itself": 2, "bond_lengths_ang": {"S": [1.57]}, "height_over_the_clean_face's_outermost_heavy_atom_ang": 1.8, "doubt": "Its energy was slow to settle, probably as electrons drifted into a level that the hole pulls down. So every functional's value may include some or all of that transfer, and a measured line may be split, or lie higher. ", "binding_energy_eV": {"r²SCAN": 693.05, "HSE06": 693.17, "PBEsol": 692.89}, "shifts": [{"from": "free SF6's F bonded to S", "eV": {"r²SCAN": -1.83, "HSE06": -1.72, "PBEsol": -1.9}, "initial-state_part_in_r²SCAN_eV": 0.9, "final-state_part_in_r²SCAN_eV": -2.73}], "in_r²SCAN": {"bader_charge_without_and_with_the_hole_e": [-0.67, 0.02], "species'_gain_of_bader_electrons_with_the_hole": 0.38, "correction_for_the_hole's_images_already_included_eV": 2.31}}, {"line": "F 1s", "atom": "F5", "which_is": "F in F3S (which has no bond to the surface), bonded to S", "atoms_like_it_with_itself": 1, "bond_lengths_ang": {"S": [1.53]}, "height_over_the_clean_face's_outermost_heavy_atom_ang": 2.8, "doubt": "Its energy was slow to settle, probably as electrons drifted into a level that the hole pulls down. So every functional's value may include some or all of that transfer, and a measured line may be split, or lie higher. The hole draws much of an electron from the slab, although its species has no bond to the surface. That state may be weak in a spectrum, whose main line would then lie higher.", "binding_energy_eV": {"r²SCAN": 693.41, "HSE06": 693.62, "PBEsol": 693.12}, "shifts": [{"from": "free SF6's F bonded to S", "eV": {"r²SCAN": -1.47, "HSE06": -1.27, "PBEsol": -1.67}, "initial-state_part_in_r²SCAN_eV": 1.33, "final-state_part_in_r²SCAN_eV": -2.8}], "in_r²SCAN": {"bader_charge_without_and_with_the_hole_e": [-0.66, 0.03], "species'_gain_of_bader_electrons_with_the_hole": 0.56, "correction_for_the_hole's_images_already_included_eV": 2.37}}, {"line": "Ga 2p3/2", "atom": "Ga6", "which_is": "surface Ga bonded to 3 As, and to F of the species", "atoms_like_it_with_itself": 4, "bond_lengths_ang": {"As": [2.41, 2.52, 2.54], "species F": [1.89]}, "height_over_the_clean_face's_outermost_heavy_atom_ang": -0.3, "binding_energy_eV": {"r²SCAN": 1122.2, "HSE06": 1122.24, "PBEsol": 1122.0}, "shifts": [{"from": "the substrate's own line", "eV": {"r²SCAN": 0.38, "HSE06": 0.4, "PBEsol": 0.35}, "initial-state_part_in_r²SCAN_eV": -0.08, "final-state_part_in_r²SCAN_eV": 0.46}], "in_r²SCAN": {"bader_charge_without_and_with_the_hole_e": [0.98, 0.95], "range_of_the_like_atoms'_initial-state_shifts_from_this_one_eV": [-0.01, 0.27], "correction_for_the_hole's_images_already_included_eV": 2.09}}, {"line": "As 3d5/2", "atom": "As7", "which_is": "surface As bonded to 3 Ga and As", "atoms_like_it_with_itself": 1, "bond_lengths_ang": {"Ga": [2.41, 2.54, 2.54], "As": [2.61]}, "height_over_the_clean_face's_outermost_heavy_atom_ang": -0.2, "binding_energy_eV": {"r²SCAN": 45.97, "HSE06": 46.02, "PBEsol": 46.01}, "shifts": [{"from": "the substrate's own line", "eV": {"r²SCAN": 0.27, "HSE06": 0.28, "PBEsol": 0.25}, "initial-state_part_in_r²SCAN_eV": 0.25, "final-state_part_in_r²SCAN_eV": 0.02}], "in_r²SCAN": {"bader_charge_without_and_with_the_hole_e": [-0.56, -0.66], "correction_for_the_hole's_images_already_included_eV": 2.06}}, {"line": "As 3d5/2", "atom": "As8", "which_is": "surface As bonded to 2 Ga and As", "atoms_like_it_with_itself": 1, "bond_lengths_ang": {"Ga": [2.55, 2.62], "As": [2.61]}, "height_over_the_clean_face's_outermost_heavy_atom_ang": 1.0, "binding_energy_eV": {"r²SCAN": 45.98, "HSE06": 46.07, "PBEsol": 46.0}, "shifts": [{"from": "the substrate's own line", "eV": {"r²SCAN": 0.28, "HSE06": 0.33, "PBEsol": 0.24}, "initial-state_part_in_r²SCAN_eV": 0.38, "final-state_part_in_r²SCAN_eV": -0.1}], "in_r²SCAN": {"bader_charge_without_and_with_the_hole_e": [-0.28, -0.43], "correction_for_the_hole's_images_already_included_eV": 2.07}}], "agreement_of_the_functionals": {"shifts_whose_sign_they_agree_on": 8, "shifts_whose_sign_they_disagree_on": 0, "their_mean_span": "0.18 eV, or 7% of the shifts' mean size"}, "clean_face's_top_atoms'_binding_energies_in_r²SCAN_eV": ["As bonded to 3 Ga, 0.0 Å deep: 45.49", "Ga bonded to 3 As, 0.7 Å deep: 1122.11"], "structure": {"about": "In Å, with z along the outward normal. The atoms with lines are numbered, and the rest of the species and the slab's nearest atoms follow.", "cell_ang": [[11.98, 0.0, 0.0], [0.0, 11.295, 0.0], [0.0, 0.0, 22.0]], "atoms": ["F1 0.00 0.00 0.00", "S2 0.34 2.07 2.35", "F3 2.02 3.43 2.12", "F4 -0.81 1.05 2.69", "F5 0.37 2.69 3.76", "Ga6 -1.67 4.56 0.63", "As7 0.38 6.05 0.67", "As8 0.44 -2.94 1.89", "F 1.46 1.01 2.65", "F -1.29 3.47 2.13", "Ga 2.40 4.51 0.61", "Ga 0.28 1.35 -1.40", "Ga -1.34 -1.61 0.50", "Ga 0.38 6.95 -1.56", "As -3.68 5.83 0.95", "As -1.66 2.79 -1.17", "Ga 2.39 -1.91 0.60", "As 2.33 2.70 -1.14", "As 0.37 -0.13 -3.34", "As -3.43 -0.18 0.99", "As 4.26 -0.24 1.02", "Ga -3.60 6.88 -1.27", "As 4.41 5.81 0.94"]}, "run_times": ["the ground state of a slab in VASP, in PBEsol and then r²SCAN, with its answer to a field (67 atoms): 1,024 s on 16 vCPUs (AMD EPYC).", "the ground state of a slab in VASP, in PBEsol and then r²SCAN and then HSE06 (67 atoms): 1,380 s on 16 vCPUs (Intel Xeon).", "a core hole of a slab in VASP, in PBEsol and then r²SCAN, 8 runs (67 atoms): 370 to 641 s each on 16 vCPUs (AMD EPYC, Intel Xeon).", "a core hole of a slab in VASP, in PBEsol and then r²SCAN and then HSE06, 8 runs (67 atoms): 717 to 1,242 s each on 16 vCPUs (AMD EPYC, Intel Xeon).", "a core hole of a slab in VASP, in r²SCAN, 2 runs (67 atoms): 474 to 1,304 s each on 16 vCPUs (AMD EPYC, Intel Xeon).", "a core hole of a slab in VASP, in r²SCAN and then HSE06, 2 runs (67 atoms): 1,075 to 1,183 s each on 16 vCPUs (Intel Xeon)."]}